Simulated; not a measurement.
{"formula": "SrZn2Ga2", "space_group": "I4/mmm", "property": "optical response and colour of a metal", "method": {"name": "r²SCAN", "program": "dft", "known_error": "In our tests on 21 metals, its reflectance near 633 nm missed the measured one by 4 percentage points in the median, but by 19 to 28 in copper, TiN and AuAl₂, and in an earlier test by 38 in VN."}, "notes": ["The spectrum is that of independent particles, without local fields or spin–orbit coupling. The free electrons' damping isn't calculated, but taken as 0.1 eV. The transitions between bands are smeared by 0.1 eV, and their lifetimes, which would smooth peaks and dips, are left out.", "A reflectance is a flat surface's at normal incidence, and the colour is that of its mirror reflection in daylight. They and ε are means over polarisations. The film is free-standing and has that mean ε, and the sunlight is AM1.5G. The sphere is far smaller than the wavelength, and a value for a range is a mean over photon energy. The dip is the lowest clear local minimum from 390 to 750 nm, and its place is only rough.", "The lowest plasmon is taken as the first energy at which ε₁ rises through zero with an ε₂ under 2, or under 5 if that zero is sharp. The strongest peak of energy loss can lie far higher. Over 8 eV ε₁ often grazes zero, so the plasmon can be many eV wide, and another zero could have counted. Its energy hasn't been tested against measurement."], "structure": {"cell": {"a": 4.335, "c": 10.707}, "sites": [["Sr", "2a", 0, 0, 0], ["Zn", "4d", 0, 0.5, 0.25], ["Ga", "4e", 0, 0, 0.3808]], "relaxed_in": "r²SCAN", "starting_structure": "a calculated one from the Open Quantum Materials Database"}, "values": {"unscreened_plasma_energy_of_free_electrons_eV": 6.06, "least_unscreened_plasma_energy_over_polarisations_eV": 5.72, "polarisation_of_plasmon_and_onset": "along c", "lowest_plasmon_eV": 12.31, "interband_onset_eV": null, "reflectance_percent": {"450 nm": 53, "550 nm": 52, "633 nm": 40, "650 nm": 41}, "permittivity_at_633_nm": {"ε1": 3.9, "ε2": 12}, "dip_in_reflectance": {"wavelength_nm": 630, "reflectance_percent": 40}, "interband_ε2": {"0.5 eV": 33, "0.75 eV": 20, "1 eV": 13, "1.25 eV": 13, "1.5 eV": 14, "2 eV": 12, "3 eV": 16, "5 eV": 5.1}, "colour_CIELAB": {"L*": 76, "a*": -7, "b*": -4, "C*": 8}, "sunlight_absorbed_by_an_opaque_piece_percent": 39, "daylight_through_a_10_nm_film_percent": 24, "width_of_hyperbolic_range_eV": 0.0, "absorption_of_a_small_sphere_in_water_um2_per_um3": {"400 to 700 nm": 15, "700 to 1350 nm": 7.6}, "mean_interband_ε2_from_800_to_2500_nm": 17}, "ground_state": {"method": "r²SCAN", "program": "dft", "energy_above_hull_meV_per_atom": 0, "magnetic_order": "none"}, "notes_on_the_results": {"notes": ["The free electrons' plasma energy is 6.06 eV (5.7 across c and 6.7 along c). The plasmon is given for light polarised along c, where the crystal conducts best. That polarisation's ε₁ first rises through zero at 1.91 eV, but with an ε₂ of 7.2 that is too damped to count as a plasmon. The lowest zero that is sharp, or has little loss, is the plasmon at 12.31 eV.", "Up to 8 eV, the mean ε₂ of the transitions between bands has a local peak of 21 at 2.4 eV. For light polarised along c, the ε₂ of the transitions between bands is already over 1 at 0.3 eV, the lowest energy that is looked at, so no onset is given. A clear window, in which it stays under 1 just above the plasmon, is looked for only where the plasmon lies under 5 eV.", "At 633 nm, depending on the polarisation, it reflects 42% across c and 35% along c, a contrast of 8 points by the unrounded values.", "Between 0.5 and 5 eV, a small sphere of it in water absorbs with its most prominent peak at 1.84 eV, where its cross-section for each volume is 18 μm² per μm³ and ε is −2.6 + 6.7i for the polarisation that absorbs most. By 5 eV that cross-section has risen further, to 90. The sphere's plasmon needs ε₁ near −3.5 and a small ε₂.", "From 3.66 eV to 3.76 eV, ε₁ is negative for one polarisation and positive for another, and that is the widest of several such stretches. But to count as hyperbolic it has to be larger in size than ε₂ in both, and no such range is 0.05 eV wide. Within that stretch it comes nearest at 3.72 eV, where ε is −6.3 + 11i across c and 0.33 + 12i along c."]}, "run_times": {"this_property": ["r²SCAN single point with independent-particle optics (5 atoms, 576 k-points, 66 bands, k·p interpolation between the k-points): 33 s on 4 vCPUs (AMD EPYC)."]}}